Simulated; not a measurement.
{"fragment": "CH2CHCH2NC", "formula": "C4H5N", "face": "δ-Ni₂Si(100)", "about": "Part of a network of reactions for the thermal atomic layer deposition of Ni2Si on itself. The slab was cut from the crystal at rev-vdW-DF2's lattice (a = 5.016, b = 3.715, c = 7.040 Å), and is 6.9 Å thick, with its lowest 44% of atoms held and Ni outermost. In rev-vdW-DF2 it had the lowest surface energy, by only 1 to 3%, of 57 endings of 9 low-index faces that aren't polar, each in its smallest cell, at chemical potentials midway between those of the film's equilibria with its two neighbouring solids. In rev-vdW-DF2's tests of this slab with Cl, CO and an adatom, a finer k-mesh than the energies' moved an energy of adsorption by up to 0.007 eV (0.5%), a wider cell (where the site was the same) by 0.009 eV (0.7%), and more held layers by 0.07 eV (5.0%), where the percentages are of those energies' mean size. The film is taken to be this form of the crystal, though it may grow in another, or be amorphous.", "method": "Plane-wave PAW DFT. rev-vdW-DF2 made the structures and vibrations, from starts that learned potentials proposed, and r²SCAN+rVV10, optB88-vdW and RPBE are single points on those structures. optB88-vdW is close kin to rev-vdW-DF2, so their agreement shows little, and RPBE has no dispersion, so it binds large fragments too weakly. A star marks what is adsorbed. Each fragment is alone in its cell on a clean face, where a film that grows is crowded and rough. Energies are electronic, with no zero-point energy unless they say so. The slab is Ni48Si24, with its lowest 32 atoms held, in a cell of 1.05 nm² by 25 Å, with a dipole correction. Its k-mesh is 2×2 shifted for structures and 3×3 for energies, which are extrapolated from a Gaussian smearing of 0.2 eV. Each energy had a search for lower electronic states. rev-vdW-DF2's also tested for a magnet, and the other methods have spin only where it found one. Free molecules and solids were relaxed in rev-vdW-DF2 too, in cells and meshes of their own, and each method has one cutoff for them and the slab. Atoms count as bonded within 1.22 times the sum of their covalent radii plus 0.1 Å, and hollows of different stacking aren't told apart. Wavenumbers are with the slab held still, so by the reduced mass the stretch of a bond to one of its atoms is too low, by up to about half where that atom is much the lighter.", "search": "The learned potential PET-MAD relaxed 112 starts, which were made by docking it at random sites. It then tried 96 changes to the lowest. Another learned potential relaxed 144 more starts. DFT relaxed 5 of the proposed structures.", "known_errors": ["Against 9 binding energies of H, O and small molecules on Ru, Rh and Ir, derived from measurements, the mean absolute error was 0.33 eV (29% of the mean size) in rev-vdW-DF2, 0.49 (43%) in r²SCAN+rVV10, 0.33 (29%) in optB88-vdW and 0.29 (25%) in RPBE. In rev-vdW-DF2, all of them were too strong. RPBE's error is mostly that of NH₃ and two alkanes, which it binds too weakly or not at all. In rev-vdW-DF2, 7 differences between them of over 0.2 eV (0.61 on average) were 25% off, and 100% had the right sign. So rev-vdW-DF2 missed our pass mark (0.2 eV and 25%, with differences under 50% off and 85% right in sign). Trends between faces are barely tested. No measured case had a halogen, a precursor or a large ligand, or was on Mo or a compound.", "A random 75 early fragments were searched again, about three times as hard and from another seed. In rev-vdW-DF2 that found a state over 0.1 eV lower (3% of a mean formation energy) in 6 of them, by at most 0.8 eV. The larger ones among them had had about 50 to 65 starts on PET-MAD, where later ones have 112."], "formation_energy_eV": {"reaction": "4 CH4(g) + NH3(g) → CH2CHCH2NC* + 7 H2(g)", "rev-vdW-DF2": 4.22, "r²SCAN+rVV10": 4.7, "optB88-vdW": 4.17, "RPBE": 5.71, "range": "1.54 eV, 33% of their mean size (0.53 eV without RPBE)", "signs": "agree"}, "in_rev-vdW-DF2": {"bonded": "C to 1 Ni (×3)", "bonds_to_the_slab_Å": {"C1–Ni(s)": [1.79], "C6–Ni(s)": [2.07], "C8–Ni(s)": [2.06]}, "own_bonds_Å": {"C1–N2": 1.19, "N2–C3": 1.43, "C3–C6": 1.52, "C6–C8": 1.4}, "bader_charge_e": -0.23, "bader_charges_e": {"C1": 0.72, "N2": -1.37, "C3": 0.42, "C6": -0.1, "C8": -0.12}, "work_function_eV": {"clean": 4.95, "with_it": 4.38}, "d_band_centre_of_the_bonded_atoms_when_clean_eV": -1.33, "largest_move_of_a_slab_atom_Å": 0.14, "wavenumbers_cm-1": "65 85 102 191 268 310 353 373 384 424 590 705 844 875 899 948 974 1067 1205 1225 1290 1364 1426 1478 2023 2920 2949 3034 3037 3118", "poses_and_their_eV_above_it_on_the_structures_mesh": [["C to 1 Ni (×3)", 0.0], ["C to 2 Ni; C to 1 Ni (×2)", 0.19], ["C to 2 Ni; N to 1 Ni; C to 1 Ni (×2)", 0.27], ["C to 2 Ni; C to 1 Ni (×2)", 0.31]], "structure_Å": "C1 0.00 0.00 1.63; N2 -0.82 0.18 2.47; C3 -2.14 0.69 2.70; H4 -2.86 -0.03 2.27; H5 -2.33 0.74 3.78; C6 -2.34 2.08 2.11; H7 -3.38 2.43 2.21; C8 -1.32 3.03 2.04; H9 -1.54 4.09 2.12; H10 -0.29 2.74 2.28; Ni(s) 0.85 -0.16 0.06; Ni(s) -1.81 2.43 0.13"}, "run_times": ["a search for a fragment's poses with the learned potential PET-MAD (82 atoms): 655 s on 16 vCPUs (AMD EPYC).", "relaxations with a learned potential, and not DFT (82 atoms): 27 s on one shared H100.", "rev-vdW-DF2 relaxation of a slab, 6 runs (72 to 82 atoms): 23 to 380 s each on 16 vCPUs (AMD EPYC, Intel Xeon).", "rev-vdW-DF2 single point on a slab, with a search for lower electronic states, 3 runs (72 to 82 atoms): 17 to 784 s each on 16 vCPUs (AMD EPYC, Intel Xeon).", "r²SCAN+rVV10 single point on a slab, with a search for lower electronic states, 2 runs (72 to 82 atoms): 100 to 391 s each on 16 vCPUs (AMD EPYC, Intel Xeon).", "optB88-vdW single point on a slab, with a search for lower electronic states, 2 runs (72 to 82 atoms): 37 to 101 s each on 16 vCPUs (AMD EPYC).", "RPBE single point on a slab, with a search for lower electronic states, 2 runs (72 to 82 atoms): 30 to 81 s each on 16 vCPUs (AMD EPYC).", "rev-vdW-DF2 force constants of an adsorbate by finite differences in the DFT code, 2 runs (82 atoms): 405 to 708 s each on 16 vCPUs (AMD EPYC, Intel Xeon)."]}